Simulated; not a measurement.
{"formula": "NdMnSbO", "space_group": "P4/nmm", "property": "Bader charges", "method": {"name": "r²SCAN, with Bader's analysis of the density", "program": "our DFT code", "known_error": "In our tests on ten compounds of lanthanides with 4f in the core, our DFT code's charge on the lanthanide was 0.03 to 0.08 e higher than VASP's, and no other element's differed by more."}, "notes": ["A Bader charge is not an oxidation state: in a salt it's usually smaller, and in an alloy it also counts how the atoms share the space.", "Our own script averages the atoms' charges, and gives any maximum of the density on a bond between two like atoms of a non-metal or metalloid to those atoms.", "The values leave out spin–orbit coupling.", "The remaining notes are on the crystal's structure and ground state.", "Nd is calculated as trivalent, with its 4f electrons held in the core, so their moment and levels are left out. Its PAW file is pslibrary's, regenerated with an added f projector that was set by agreement with VASP.", "The ground state's values with spin–orbit coupling are our DFT code's without it, plus the changes that VASP finds in r²SCAN, since our DFT code can't add it with our PAW files that hold 4f electrons in the core.", "r²SCAN can choose the wrong magnetic order, or give one to a crystal that really has none."], "caution": "The crystal's structure or ground state is in some doubt; see the notes after the results.", "values": {"mean_charges_e": {"Nd": 2.07, "Mn": 0.63, "Sb": -1.29, "O": -1.4}, "mean_basin_volumes_Å3": {"Nd": 18.6, "Mn": 15.2, "Sb": 36.1, "O": 13.8}}, "structure": {"origin_choice": 2, "cell": {"a": 4.184, "c": 9.563}, "sites": [["Nd", "2c", 0.25, 0.25, 0.3837], ["Mn", "2a", 0.75, 0.25, 0], ["Sb", "2c", 0.25, 0.25, 0.8185], ["O", "2b", 0.75, 0.25, 0.5]], "relaxed_in": "r²SCAN", "starting_structure": "a calculated one from the Materials Project"}, "ground_state": {"method": "r²SCAN", "program": "our DFT code", "energy_above_hull_meV_per_atom": 0, "magnetic_order_without_4f_moments": "antiferromagnetic"}, "notes_on_the_results": {"notes": ["The remaining notes are on the crystal's structure and ground state.", "Without a U, the gap in r²SCAN of a compound with moments on an open d shell can be several times too narrow."]}, "run_times": {"this_property": ["Our DFT code, r²SCAN single point with Bader charges (8 atoms, 256 k-points, spin-polarised): 46 s on 4 vCPUs (AMD EPYC)."]}}